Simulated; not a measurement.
{"formula": "V6NiGe", "space_group": "Pm-3", "property": "Bader charges", "method": {"name": "r²SCAN, with Bader's analysis of the density", "program": "our DFT code", "known_error": "In our tests on over 100 crystals, our DFT code's and VASP's mean charges of an element differed by 0.01 e in the median, and by about 0.3 e at most, in perchlorates, where our DFT code's match a calculation with all the electrons."}, "notes": ["A Bader charge is not an oxidation state: in a salt it's usually smaller, and in an alloy it also counts how the atoms share the space.", "Our own script averages the atoms' charges, and gives any maximum of the density on a bond between two like atoms of a non-metal or metalloid to those atoms.", "Electrons between the atoms, as in an electride, count as an atom's unless the density has a maximum there."], "caution": "The crystal's structure or ground state is in some doubt; see the notes after the results.", "values": {"mean_charges_e": {"V": 0.48, "Ni": -1.42, "Ge": -1.43}, "mean_basin_volumes_Å3": {"V": 11.6, "Ni": 15.8, "Ge": 18.1}}, "structure": {"cell": {"a": 4.692}, "sites": [["V", "6f", 0.2443, 0, 0.5], ["Ni", "1a", 0, 0, 0], ["Ge", "1b", 0.5, 0.5, 0.5]], "relaxed_in": "r²SCAN", "starting_structure": "a calculated one from the Open Quantum Materials Database"}, "ground_state": {"method": "r²SCAN", "program": "our DFT code", "energy_above_hull_meV_per_atom": 32, "magnetic_order": "ferromagnetic"}, "notes_on_the_results": {"notes": ["The remaining notes are on the crystal's structure and ground state.", "DFT often gives a metal weak moments that the real one lacks, so this one's may not be real."]}, "run_times": {"this_property": ["Our DFT code, r²SCAN single point with Bader charges (8 atoms, 864 k-points, spin-polarised): 55 s on 4 vCPUs (AMD EPYC)."]}}